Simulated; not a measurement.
{"formula": "Y6CTe3Se2", "space_group": "C2/m", "property": "band gap", "method": {"name": "HSE06, without phonons or spin–orbit coupling, but for the values that name the coupling", "program": "dft", "known_error": "In our tests HSE06 closed several narrow gaps, of up to 0.3 eV, and an optical one of 0.75 eV. A zero can also be false where the real crystal has a lower symmetry."}, "notes": ["The calculation keeps the crystal's symmetry, so it could miss a gap that needs orbitals or charges to order, or atoms to pair."], "values": {"band_gap_eV": 0.0, "band_gap_with_spin_orbit_eV": 0.0}, "structure": {"cell": {"a": 7.096, "b": 12.258, "c": 7.288, "beta": 108.82}, "sites": [["Y", "4i", 0.2257, 0, 0.7892], ["Y", "8j", 0.2159, 0.1491, 0.2022], ["C", "2a", 0, 0, 0], ["Te", "2d", 0, 0.5, 0.5], ["Te", "4h", 0, 0.1764, 0.5], ["Se", "4g", 0, 0.3352, 0]], "relaxed_in": "r²SCAN+rVV10", "starting_structure": "a calculated one from the Alexandria database"}, "ground_state": {"method": "r²SCAN+rVV10", "program": "dft", "energy_above_hull_meV_per_atom": 3, "band_gap_eV": 0.0, "band_gap_with_spin_orbit_eV": 0.0, "magnetic_order": "none"}, "notes_on_the_results": {"notes": ["When HSE06 is made self-consistent with spin–orbit coupling, there is still no gap."]}, "run_times": {"this_property": ["HSE06 single point with band energies (12 atoms, 63 k-points, bands at 12 k-points): 36 s on 16 vCPUs (AMD EPYC).", "r²SCAN+SOC single point with band energies (12 atoms, 100 k-points, with a search for the band edges over many further k-points): 32 s on 16 vCPUs (AMD EPYC).", "HSE06+SOC single point with band energies (12 atoms, 63 k-points, bands at 5 k-points): 3.1 min on 32 vCPUs (AMD EPYC).", "r²SCAN single point (12 atoms, 32 k-points): 8 s on 4 vCPUs (AMD EPYC).", "r²SCAN single point (12 atoms, 288 k-points): 14 s on 16 vCPUs (AMD EPYC).", "r²SCAN single point with band energies (12 atoms, 180 k-points, bands at 227 k-points): 16 s on 16 vCPUs (AMD EPYC).", "Together these used 2.1 vCPU-hours."]}}